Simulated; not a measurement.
{"formula": "BaTiF6", "space_group": "R-3m", "property": "point defect", "of": {"defect": "Al on Ti's site"}, "method": {"name": "r²SCAN supercell at one k-point, searched from several starting structures in PBEsol, relaxed in VASP, given its energies by single points in our DFT code, corrected for its size, and set against HSE06's band edges", "program": "VASP 6.6.1 for the supercells' structures, with our DFT code for their energies, our DFT code for the band edges and the permittivity, and pydefect 0.10.1 for the correction", "known_error": "Twenty-four acceptors' levels were 0.26 eV from measured ones on average, and mostly too deep, and localised holes were up to 0.8 eV too deep; formation energies were 0.5 eV off for Schottky and Frenkel pairs, nearly all in halides, and a like calculation of neutral oxygen vacancies was 0.8 eV off. All those tests but the oxygen vacancies' had VASP's energies for the supercells, and not our DFT code's. The cells weren't relaxed again in our DFT code, which would usually change the energies only slightly. A capture's relaxation and emission peak are more sensitive to that."}, "notes": ["Charges from +1 to −1 were calculated, in a supercell of 64 atoms whose images lie 9.8 Å apart. There, at one mean-value k-point, away from Γ, VASP relaxed nine defect structures with PBEsol, and then, with r²SCAN, the best at each charge that the defect held. A relaxation stops, often at its first step in the second functional, once it is predicted to gain under 4 meV more in the first or 8 meV in the second, and that gain is counted. One that runs out of steps may have up to 50 meV left. The size correction (after Kumagai and Oba) uses a static permittivity of 9.7 to 12.2 by axis.", "The remaining notes are on the crystal's structure and ground state.", "The gap of a halide in r²SCAN is typically 25 to 35% too narrow, by our tests."], "caution": "Some of these results are doubtful; see the notes after them.", "structure": {"cell": {"a": 7.408, "c": 7.224}, "sites": [["Ba", "3a", 0, 0, 0], ["Ti", "3b", 0, 0, 0.5], ["F", "18h", 0.1163, 0.8837, 0.6562]], "relaxed_in": "r²SCAN", "starting_structure": "a calculated one from the Materials Project"}, "values": {"host_band_gap_eV": 6.71, "stable_charges": [0, -1], "further_charges_may_be_stable": true, "transition_levels": [{"charges": "0/-1", "above_valence_band_eV": 2.79, "below_conduction_band_eV": 3.92, "kind": "hole localised at the defect"}], "formation_energy_with_fermi_level_at_valence_band_top_eV": {"0": 0.66, "-1": 3.45}, "formation_energy_with_fermi_level_in_mid_gap_eV": 0.09, "growth_for_these_energies": {"favours_the_defect": "most", "chemical_potentials_from_elements_at_0_K_eV": {"Al": -12.21, "Ti": -14.42}, "in_equilibrium_with": ["F₂ gas at 1000 K and 1 bar", "solid BaAlF₅ from the Materials Project"]}, "unpaired_electrons": {"0": 1, "-1": 0}, "capture_of_a_carrier": {"charge_before": 0, "captures": "electron", "zero_phonon_line_eV": 3.92, "relaxation_energy_eV": 2.49, "mean_phonon_energy_meV": 56, "huang_rhys_factor": 44.2, "classical_barrier_to_nonradiative_capture_eV": 0.2, "emission_peak_if_radiative_eV": 1.43, "emission_width_at_300_K_eV": 0.99}}, "ground_state": {"method": "r²SCAN", "program": "our DFT code", "energy_above_hull_meV_per_atom": 0, "magnetic_order": "none"}, "notes_on_the_results": {"notes": ["Aligned by the mean electrostatic potential, HSE06's valence-band top lies 1.05 eV below r²SCAN's, and its conduction-band bottom 0.65 eV above r²SCAN's, whose gap is 5.01 eV with the supercell's settings. Unless it is said below, a deep level stays put while those edges move, so its depth changes by that edge's shift.", "The formation energies and levels are from single points in our DFT code with r²SCAN, at the same k-point, on the structures that VASP relaxed: the perfect cell's and the defect's at charges of +1, 0 and −1, and also as the trapped hole distorts it. The elements' energies are our DFT code's too, as the chemical potentials are. The structures, the spins, the orbitals that decide which states count and the relaxation that follows a capture are VASP's. So are r²SCAN's own gap and band edges above, and the energy by which the perfect crystal traps a carrier, which therefore compares only roughly with the energies here.", "At the level (0/−1) the hole is localised on a pair of F that were 2.53 Å apart. Its energy is taken from the orbital that it empties, in the distorted cell with that orbital filled, since r²SCAN would spread it out, and moves with the valence-band top from r²SCAN to HSE06. It isn't known whether the defect can turn positive, since no starting structure put a second hole into the first one's distortion.", "At a charge of −1, it has 6 F at 1.82 Å, where Ti had 6 F at 1.87 Å. At a charge of 0 the defect has the localised hole. It is shared by two F, which close from 2.53 to 2.00 Å and hold 51% and 46% of its orbital.", "At a charge of 0 the defect can capture an electron from the conduction-band bottom, which frees 3.92 eV. The atoms then move, by 4.8 amu^½ Å in mass-weighted distance, and give 2.49 eV to phonons, so the emission peaks at 1.43 eV. Of that relaxation, 0.66 eV is the correction for the cell's size, mostly for the ions' polarisation beyond it. The motion and its forces are only those within the cell. By the forces that set off that motion, the phonons' mean energy is 56 meV, and so the Huang–Rhys factor is 44. That makes the band 0.88 eV wide at half its height in the cold, and 0.99 eV at 300 K. The two states' parabolas cross 0.20 eV up, which is the classical barrier to capture without light. Any error in HSE06's gap passes into these energies. Stiff modes rule the phonons' mean energy, so the Huang–Rhys factor is a lower bound. The electron is taken from its band's edge, though by this method it first traps itself in this crystal, by 1.36 eV, which would lower the zero-phonon line by as much. In our tests in GaN, this method's emission peaks were 0.15 to 0.9 eV too low.", "By this method a hole also traps itself in the perfect crystal, by 1.45 eV, so no more than the rest of its depth binds it to the defect.", "With the Fermi level at the valence-band top, the formation energy is 1.83 eV at a charge of +1. By these runs that charge is never stable, and in a larger cell the defect may not keep it.", "F₂ is taken as no richer than at 1000 K and 1 bar, and all else is at 0 K. With the Fermi level less than 3.26 eV below the conduction-band bottom its energy is below zero, so it would form until it had pushed the Fermi level back.", "Only the nearest neighbours are listed, so longer bonds may be left out. HSE06 often makes so wide a gap too narrow, by a few tenths of an eV or, in the widest, by over 2 eV, so levels may lie further from one edge or both than is given, and one just inside the true gap may be missed. The edges' error also passes into the formation energies of charged states, and of those with a shallow or localised carrier."]}, "run_times": {"this_property": ["Our DFT code, r²SCAN single point, 6 runs: from 6 s (8 atoms, 100 k-points) to 54 s (64 atoms, 1 k-point, spin-polarised) on 4 vCPUs, summing to 2.5 min.", "Our DFT code, HSE06 single point with band energies (8 atoms, 54 k-points, bands at 1 k-point): 15 s on 16 vCPUs (AMD EPYC).", "Our DFT code, r²SCAN single point with band energies, 2 runs (8 atoms, 160 k-points): 6 s (bands at 4 k-points) and 10 s (bands at 18 k-points) on 4 vCPUs.", "Our DFT code, r²SCAN DFPT Γ-point phonons, permittivity and Born charges with their ground state (8 atoms, 100 k-points, further k-points of its own for the field's response): 16 s on 16 vCPUs (AMD EPYC).", "pydefect, finite-size charge corrections, 16 runs: 2 to 3 s each on 4 vCPUs (AMD EPYC), summing to 44 s.", "Its runs, timed or not, include those on the perfect crystal, and any on an element, but not those behind its hull of competing phases."]}}